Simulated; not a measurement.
{"title": "Selective deposition: RuO₄ [ruthenium tetroxide] on a layer of the inhibitor iPrOH [isopropanol] on bare TiN(100)", "layer": {"each_molecule_binds_by": "iPrOH → C₃H₇O* + ½ H₂", "molecules_in_the_full_cell": 9, "molecules_per_nm2": 5.0, "note": "The layer is taken as given here, whether or not it would form and last at a process's temperature."}, "notation": "A star marks what is bound to the surface, and an inhibitor's group is written as its formula in square brackets.", "series": [{"series": "Selective deposition: RuO₄ [ruthenium tetroxide] on a layer of iPrOH [isopropanol] on each surface", "what_changes": "the surface"}, {"series": "Selective deposition: each precursor on a layer of iPrOH [isopropanol] on bare TiN(100)", "what_changes": "the precursor"}, {"series": "Selective deposition: RuO₄ [ruthenium tetroxide] on a layer of each inhibitor on bare TiN(100)", "what_changes": "the inhibitor"}], "method": {"slab": "The slab was cut from the bulk crystal, with 4 atomic layers. The lowest 2 are held at the bulk's places. Its pattern was then repeated in a wider cell. Learned potentials proposed the layer's packing. For this record DFT relaxed all but the 80 held atoms of the slab's 259 (Ti₈₀C₂₇H₆₃N₈₀O₉), in a periodic cell of 13.36 by 13.36 Å at 90° (1.78 nm²) that is 27.5 Å high. Those atoms and that height are the full layer's.", "dft": "Plane-wave PAW DFT, with a cutoff of 540 eV (around which the plane waves fade out), a 2×2 mesh of k-points shifted from Γ by 0.5 and 0.5 of a step, Gaussian smearing of 0.2 eV and a dipole correction. Each gas is one molecule in a box, at the same cutoff. Structures were converged on r²SCAN+rVV10's own forces, to 0.05 eV/Å, or at worst 0.1, unless a doubt says otherwise, by our optimiser, in which a learned potential only chooses the next point. Each energy is then a single point with a search for lower electronic states, magnetic ones included. The values in optB88-vdW and rev-vdW-DF2 are such single points on r²SCAN+rVV10's structures, and not those methods' own minima or saddles.", "search": "The structures were proposed by the potential PET-MAD (PET-MAD-S 1.6, learned from r²SCAN without spin), with D3(BJ) added. For binding, the whole precursor was dropped on the layer from up to 40 starts, and the lowest were briefly annealed with the layer. A reaction's own start counts as bound too, unless the potential's way in to it has a hump that would hinder it. A lower start behind such a hump is noted, or listed as a reaction if it binds by over 1.8 eV. Each search's energies count from the lowest, in DFT, of a few forms of the layer alone, among them any lower one that it had itself made. These reactions were searched, unless a note says otherwise: the sort that is fastest on the clean face and up to two others, at the roomiest places that the layer leaves, and the likeliest of a few sorts of attack on the inhibitor. For each, the precursor was lowered into the layer from up to 40 starts, held with its bonds half made, and annealed. The lowest structures were climbed to saddles, or scanned along those bonds. Where the top was low, the precursor was also drawn back out by stages, to look for a higher point on its way in. DFT then converged the best path's top and its products, but didn't follow the path between them. A saddle has a negative curvature in DFT along the reacting bonds, and may have soft unstable motions besides. Where none was reached, the top is a structure that springs held, without the springs' energy, which can lie above or below the true saddle. Where the way in has a top too, the values are for the one whose free energy at 500 K is estimated to be higher, and each rate takes whichever is higher by its own method and temperature. A second learned potential also annealed some of the best structures, and its structure is used where DFT found that clearly lower. A lower pose or path, or another reaction altogether, may exist.", "warnings": "The optimiser's points go through the program's interface for dynamics, which can warn of a trajectory's energy whenever the search jumps to an unrelated structure. A real change of electronic state at a given structure shows against its single point, and is then listed as a doubt.", "states": "All of these are r²SCAN+rVV10's, unless a key names another method. An atom's number is its place in the cell, and a bonded neighbour is any atom within about 1.3 times the sum of the covalent radii, which at a saddle can be a mere contact. Energies count from the surface before the step, with any arriving gas far away. Atoms' moments are Hirshfeld's. The dipole is the whole cell's, and is positive where its positive end is on top. The room above a site is the mean distance to the inhibitors' nearest heavy atom from points 1.5, 3 and 4.5 Å above it, each counted up to 6 Å. Positions are those of the precursor and the atoms that hold it, with the vacuum along +z.", "rates": "Rates are by transition-state theory, from each named method's energies on r²SCAN+rVV10's structures, with a value for each temperature. The spread is the range of the methods' logarithms. rev-vdW-DF2 and optB88-vdW are close kin, so their agreement shows little. Gases are ideal, with their translation, rigid rotation, symmetry number and spin. Vibrations from the clean face are r²SCAN+rVV10's harmonic ones for the same sort of state without the inhibitor, so they leave out any entropy that crowding takes. Estimated vibrations come from a rule of ours, which turns a gas's rigid motions into soft vibrations and is fitted to calculated ones, so their prefactors are only typical ones. On 919 calculated states, most of them outside that fit, it misses the free energy's thermal part by 12% on average (about 13-fold in a rate at 280 °C), and by far more with bulky ligands, so it's shifted to match a like calculated state where there is one. Every site is taken to cover 0.2 nm², to match the calculated one, to ignore its neighbours and to trap each molecule that strikes it while it's empty. Desorption follows from that by detailed balance. “At once” marks a constant over kT/h, about 10¹³ s⁻¹, where this theory fails and no spread is given. A reaction's rate is how fast an unreacted site is converted for good, if that were its only reaction. A product can fall back until its by-product leaves, or until a further step uses it up, which is assumed to take a second. Only the time that a site spends unreacted is counted, so a rate can exceed that step's. The rate includes the wait for a molecule, so it can't exceed the collisions, and methods that all reach that limit may still differ on the barrier. Tunnelling, other conformers and a weakly bound molecule's free gliding are left out, so the spread isn't the whole error. These are single steps on an ideal face, and not rates of growth."}, "known_errors": ["This method's transition states missed our check against measurements: r²SCAN+rVV10 put 18 of 19, mostly of small molecules on silicon and metals, lower against the gas than experiments do, and was off by 0.38 eV on average (76% of their mean size, or 3.7 decades in a rate at 250 °C), and rev-vdW-DF2 by 0.30 eV (59%). A second check judged r²SCAN+rVV10's mean errors by pass marks that we fixed beforehand. Its measurements are mostly of small molecules, and its desorptions mostly of weakly bound ones, near 200 K. The 55 free-energy barriers to desorption from metals were 22% off, mostly too high, which passes, but is no better than guessing one value for all (rev-vdW-DF2 was 30% off, mostly too low, and misses). Without Au and Ag r²SCAN+rVV10's error is 32%, which would miss. The 31 on bare oxides and graphite were 18% off, which passes (rev-vdW-DF2 was 29% off, and misses). The 20 prefactors of desorption were 1.5 decades off, mostly too high, which only just passes, but is no better than guessing one value for all. The 16 free-energy barriers to a first reaction on metals were 26% off, mostly too low, which misses (rev-vdW-DF2 was 26% off, mostly too low, and misses). The 14 free-energy barriers to a layer's decomposition on metals were 51% off, mostly too high, which misses, and is no better than guessing one value for all (rev-vdW-DF2 was 50% off, and misses). The worst was four times too high, in a perfect layer that left its fragments no free site, and 3 more layers gave no value. The 10 chances that a precursor reacts at a collision were 4.2 decades off, too high in 8, which misses, and is no better than guessing one value for all (rev-vdW-DF2 was 4.0 decades off, too high in 8, and misses). About half of those references are our estimates from the dose that saturates a face, whereas the calculation is for its best site. The 12 chances that H₂ or CH₄ reacts at a collision with a metal were 1.6 decades off, too high in 12, which passes (rev-vdW-DF2 was 1.0 decades off, too high in 10, and passes). The 43 full layers' densities were 27% off, which misses. On metals the outcome was right for 42 of 43 molecules that react on heating, and 18 of 27 that leave whole, which misses. Another 5 of its slowest cases hadn't ended. No rate was checked for a precursor of Mo, Ru or Hf, on a native oxide, or for any precursor on a layer.", "The layer is one packing in a small periodic cell, on an ideal slab, and a missing molecule repeats in every cell. A real layer has a range of gaps, and boundaries and dirt, and can spread aside to make room. A co-reactant can also change it, as by hydrolysing a silane's remaining ligands. So these numbers don't say whether a real film grows. No barrier in a layer has been checked against a measurement.", "Forty cases on layers were searched again, from another seed and with twice the effort. In r²SCAN+rVV10, 76 bound states moved by 0.06 eV on average (5% of the binding), and three were lower by 0.2 to 0.9 eV. 126 reactions' tops moved by 0.15 eV (13% of their mean distance from the gas's level): 12 were lower by 0.2 to 1.3 eV, and 14 higher by 0.2 to 1.0. So the fastest rate at 250 °C moved over a hundredfold on 17 of 75 faces. Both searches share their potentials and their rules for sites, and can miss the same path.", "Outside the rates, energies are electronic ones, extrapolated to no smearing, with no zero-point, thermal or entropy terms and no spin–orbit coupling. They hold for this slab and coverage, and the slab's size wasn't varied for this case.", "These are calculated steps on ideal slabs, and no forecast of whether or where a film grows, even where the methods agree. A rule that we built on such steps called 22 of 50 published cases of selective deposition rightly (44%), where always saying “no selectivity” gets 25."], "on_the_full_layer": {"the_layer_alone": {"room_above_the_roomiest_site_Å": 2.5, "work_function_eV": 2.89, "dipole_e_Å": -0.41}, "binding": {"value": {"quantity": "adsorption energy of the whole precursor, which is negative where it binds", "eV": {"r²SCAN+rVV10": -5.04, "optB88-vdW": -4.13, "rev-vdW-DF2": -3.79}, "agreement": "The slab's 3 methods with dispersion agree on the sign, and span 1.25 eV, or 25% of r²SCAN+rVV10's value."}, "held_by": "bonding of its O to the face's Ti, bonding of its Ru to an inhibitor's O and bonding of its Ru to the face's N", "shortest_distances_Å": {"its O to the face's Ti": 1.73}, "height_of_its_Ru_above_the_undisturbed_layer's_highest_heavy_atom_Å": -2.2, "bader_charge_of_the_bound_molecule_e": -1.88}, "reactions": [{"sort": "scission of its Ru–O bond", "equation": "RuO₄ → RuO₃* + O*"}], "not_searched": ["No further reaction was searched, since in the learned potential the precursor reacts freely with the face itself."], "note_on_the_rates": "The bound precursor hardly leaves at these temperatures, so its metal is taken up however slowly it then reacts.", "rates": {"celsius": [150, 250, 350], "gas_pressure_Pa": 10, "log10_collisions_with_a_site_per_second": [4.3, 4.3, 4.2], "the_whole_molecule": {"vibrations": "estimated", "entropy_of_adsorption_J_per_mol_K_at_250_C_and_1_bar": -187, "desorption": {"log10_prefactor_per_second_at_250_C": 17.8, "arrhenius_activation_energy_eV_at_250_C": {"r²SCAN+rVV10": 5.01, "rev-vdW-DF2": 3.76, "optB88-vdW": 4.11}, "log10_rate_constant_per_second": {"r²SCAN+rVV10": [-42.0, -30.5, -22.8], "rev-vdW-DF2": [-27.0, -18.4, -12.6], "optB88-vdW": [-31.2, -21.8, -15.4], "spread": [15.0, 12.1, 10.2]}}, "log10_share_of_sites_taken_if_it_did_not_react": {"r²SCAN+rVV10": [0.0, 0.0, 0.0], "rev-vdW-DF2": [0.0, 0.0, 0.0], "optB88-vdW": [0.0, 0.0, 0.0], "spread": [0.0, 0.0, 0.0]}}, "reactions": [{"equation": "RuO₄ → RuO₃* + O*"}]}}, "on_the_layer_with_one_molecule_missing": {"doubts": ["Some of these results are doubtful; see the notes after them."], "the_layer_alone": {"room_above_the_roomiest_site_Å": 2.8, "work_function_eV": 2.87, "dipole_e_Å": -0.37}, "binding": {"notes_on_the_results": {"doubts": ["No sound bound state of the whole precursor was found, but a pose reacted as DFT relaxed it."]}}, "reactions": [{"sort": "scission of its Ru–O bond", "equation": "RuO₄ → RuO₃* + O*", "outcome": "DFT relaxed its product. The proposed top lay beyond that, and DFT found no saddle or crest near it.", "doubts": ["Some of these results are doubtful; see the notes after them."], "values": [{"quantity": "reaction energy with all the products on the surface, from the layer and the gas apart", "eV": {"r²SCAN+rVV10": -8.4, "optB88-vdW": -7.35, "rev-vdW-DF2": -6.89}, "agreement": "The slab's 3 methods with dispersion agree on the sign, and span 1.51 eV, or 18% of r²SCAN+rVV10's value."}], "notes": ["optB88-vdW's values are less sure, since the program warned of the layer alone (density in vacuum).", "rev-vdW-DF2's values are less sure, since the program warned of the layer alone (density in vacuum)."], "states": [{"state": "the products on the surface", "energy_eV": -8.4, "lengths_Å": {"Ru249–O251": 2.03, "Ru249–N157": 1.97, "O251–Ti121": 1.76}, "height_of_its_Ru_above_the_undisturbed_layer's_highest_heavy_atom_Å": -2.6, "bonded_neighbours_Å": {"Ti121": "O251 1.76, N150 2.10, N156 2.16, N151 2.17, N157 2.19, N101 2.41", "N157": "Ru249 1.97, Ti85 1.99, Ti121 2.19, Ti124 2.19, Ti125 2.19, Ti122 2.20", "Ru249": "N157 1.97, O250 2.02, O251 2.03, O252 2.03, O253 2.05", "O251": "Ti121 1.76, Ru249 2.03"}, "bader_charges_e": {"Ti121": 2.0, "N157": -1.6, "Ru249": 1.28, "O251": -1.01}, "moments_muB": {"cell": 0.24, "Ti121": -0.01, "N157": 0.0, "Ru249": 0.22, "O251": 0.02}, "work_function_eV": 3.37, "dipole_e_Å": -0.91}], "positions_Å": {"the products on the surface": "Ti85 2.01 -0.67 10.28; N101 0.00 0.00 10.23; Ti121 -0.04 0.01 12.64; Ti122 2.68 1.38 12.65; Ti124 1.31 -2.72 12.62; Ti125 4.06 -1.35 12.63; N150 -2.01 0.68 12.32; N151 0.65 2.04 12.30; N156 -0.71 -2.01 12.28; N157 2.01 -0.67 12.27; Ru249 1.95 -0.61 14.24; O250 1.32 -2.53 14.35; O251 0.00 -0.05 14.39; O252 2.62 1.30 14.40; O253 3.88 -1.27 14.36"}, "notes_on_the_results": {"doubts": ["No top was located before its product, and none is given. A constrained structure beyond that product stands in for one in its rates, which would be about the same without it.", "Bonds that the equation doesn't show have changed in the products on the surface (Ru249–O252 and Ru249–O253 parted), and its energy includes that."]}}, {"sort": "the reaction of a pose as DFT relaxed it", "equation": "RuO₄ → its products* (Ru–O parted)", "outcome": "A pose that the learned potential had reached from the gas, with springs keeping the precursor whole, reacted as DFT relaxed it. No barrier before that pose was searched for.", "values": [{"quantity": "reaction energy with all the products on the surface, from the layer and the gas apart", "eV": {"r²SCAN+rVV10": -8.43, "optB88-vdW": -7.41, "rev-vdW-DF2": -6.96}, "agreement": "The slab's 3 methods with dispersion agree on the sign, and span 1.47 eV, or 17% of r²SCAN+rVV10's value."}], "notes": ["optB88-vdW's values are less sure, since the program warned of the layer alone (density in vacuum).", "rev-vdW-DF2's values are less sure, since the program warned of the layer alone (density in vacuum)."], "states": [{"state": "the products on the surface", "energy_eV": -8.43, "height_of_its_Ru_above_the_undisturbed_layer's_highest_heavy_atom_Å": -2.6, "bonded_neighbours_Å": {"Ru249": "N157 1.97, O253 2.01, O251 2.03, O250 2.04, O252 2.04"}, "bader_charges_e": {"Ru249": 1.29}, "moments_muB": {"cell": 0.29, "Ru249": 0.27}, "work_function_eV": 3.35, "dipole_e_Å": -0.89}]}], "not_searched": ["No further reaction was searched, since in the learned potential the precursor reacts freely with the face itself."], "rates": {"celsius": [150, 250, 350], "gas_pressure_Pa": 10, "log10_collisions_with_a_site_per_second": [4.3, 4.3, 4.2], "reactions": [{"equation": "RuO₄ → RuO₃* + O*", "note": "A constrained structure stands in for its transition state, so its rate is rough.", "vibrations": "from the clean face", "log10_chance_that_a_colliding_molecule_reacts_before_it_leaves": {"r²SCAN+rVV10": [0.0, 0.0, 0.0], "rev-vdW-DF2": [0.0, 0.0, 0.0], "optB88-vdW": [0.0, 0.0, 0.0], "spread": [0.0, 0.0, 0.0]}, "log10_rate_per_site_per_second_if_it_were_the_only_reaction": {"r²SCAN+rVV10": [4.3, 4.3, 4.2], "rev-vdW-DF2": [4.3, 4.3, 4.2], "optB88-vdW": [4.3, 4.3, 4.2], "spread": [0.0, 0.0, 0.0]}}, {"equation": "RuO₄ → its products* (Ru–O parted)", "note": "No barrier was found on the path to its product, so its rate is an upper limit.", "vibrations": "estimated", "log10_rate_per_site_per_second_if_it_were_the_only_reaction": {"r²SCAN+rVV10": [4.3, 4.3, 4.2], "rev-vdW-DF2": [4.3, 4.3, 4.2], "optB88-vdW": [4.3, 4.3, 4.2], "spread": [0.0, 0.0, 0.0]}}]}, "notes_on_the_results": {"doubts": ["The program warned of the electronic state or energy of the layer alone (density in vacuum)."]}}, "run_times": ["annealing of the layer with the learned potential PET-MAD and D3(BJ), 2 runs (248 to 259 atoms): 2,004 to 2,432 s each on 16 vCPUs (AMD EPYC).", "search for the precursor's poses on the layer with the learned potential PET-MAD and D3(BJ), 2 runs (253 to 264 atoms): 1,702 to 2,291 s each on 16 vCPUs (AMD EPYC).", "search for the precursor's reaction in the layer with the learned potential PET-MAD and D3(BJ), 2 runs (253 to 264 atoms): 8,334 to 8,907 s each on 16 vCPUs (AMD EPYC).", "r²SCAN+rVV10 relaxation of a molecule in the DFT code, with the learned potential PET-MAD choosing the steps (5 atoms): 27 s on 8 vCPUs (AMD EPYC).", "r²SCAN+rVV10 single point of a molecule in the DFT code, with a search for lower electronic states (5 atoms): 35 s on 8 vCPUs (AMD EPYC).", "r²SCAN+rVV10 relaxation, with the learned potential PET-MAD choosing the steps, 11 runs (248 to 264 atoms): 284 to 3,417 s each on 16 vCPUs (AMD EPYC, Intel Xeon).", "anneals by molecular dynamics, and relaxations with a learned potential, and not DFT, 3 runs (253 to 264 atoms): 160 to 166 s each on one shared H100.", "r²SCAN+rVV10 single point, with a search for lower electronic states, 8 runs (248 to 264 atoms): 1,446 to 8,805 s each on 16 vCPUs (AMD EPYC, Intel Xeon).", "r²SCAN+rVV10 search for a saddle in the DFT code, with the learned potential PET-MAD choosing the steps, 2 runs (253 to 264 atoms): 1,585 to 4,542 s each on 16 vCPUs (AMD EPYC, Intel Xeon).", "r²SCAN+rVV10 search for a saddle in the DFT code, with the learned potential PET-MAD choosing the steps, 2 runs (253 to 264 atoms): 2,434 to 4,097 s each on 32 vCPUs (AMD EPYC).", "r²SCAN+rVV10 single point, with a search for lower electronic states, 3 runs (253 to 264 atoms): 623 to 1,618 s each on 32 vCPUs (AMD EPYC).", "r²SCAN+rVV10 relaxation, with the learned potential PET-MAD choosing the steps (264 atoms): 607 s on 32 vCPUs (AMD EPYC).", "rev-vdW-DF2 single point, with a search for lower electronic states, 3 runs (248 to 264 atoms): 549 to 1,976 s each on 16 vCPUs (AMD EPYC, Intel Xeon).", "optB88-vdW single point, with a search for lower electronic states, 3 runs (248 to 264 atoms): 626 to 3,011 s each on 16 vCPUs (AMD EPYC, Intel Xeon).", "rev-vdW-DF2 single point of a molecule in the DFT code, with a search for lower electronic states (5 atoms): 14 s on 8 vCPUs (AMD EPYC).", "optB88-vdW single point of a molecule in the DFT code, with a search for lower electronic states (5 atoms): 13 s on 8 vCPUs (AMD EPYC).", "rev-vdW-DF2 single point, with a search for lower electronic states, 5 runs (253 to 264 atoms): 295 to 1,510 s each on 32 vCPUs (AMD EPYC, Intel Xeon).", "optB88-vdW single point, with a search for lower electronic states, 5 runs (253 to 264 atoms): 279 to 680 s each on 32 vCPUs (AMD EPYC)."]}